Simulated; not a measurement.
{"formula": "Y3MgCu4", "space_group": "R-3m", "property": "Bader charges", "method": {"name": "r²SCAN, with Bader's analysis of the density", "program": "our DFT code", "known_error": "In our tests on over 100 crystals, our DFT code's and VASP's mean charges of an element differed by 0.01 e in the median, and by about 0.3 e at most, in perchlorates, where our DFT code's match a calculation with all the electrons."}, "notes": ["Sites are numbered by element in the order of the structure's list, and are given only where an element's atoms differ by 0.05 e or more.", "A Bader charge is not an oxidation state: in a salt it's usually smaller, and in an alloy it also counts how the atoms share the space.", "Our own script averages the atoms' charges, and gives any maximum of the density on a bond between two like atoms of a non-metal or metalloid to those atoms.", "Electrons between the atoms, as in an electride, count as an atom's unless the density has a maximum there."], "structure": {"cell": {"a": 4.794, "c": 23.553}, "sites": [["Y", "3a", 0, 0, 0], ["Y", "6c", 0, 0, 0.2448], ["Mg", "3b", 0, 0, 0.5], ["Cu", "6c", 0, 0, 0.1236], ["Cu", "6c", 0, 0, 0.377]], "relaxed_in": "r²SCAN", "starting_structure": "a calculated one from the Alexandria database"}, "values": {"mean_charges_e": {"Y": 1.52, "Mg": 1.47, "Cu": -1.51}, "charges_of_unlike_sites_e": {"Cu1": -1.61, "Cu2": -1.41}, "mean_basin_volumes_Å3": {"Y": 16.2, "Mg": 7.1, "Cu": 25.1}}, "ground_state": {"method": "r²SCAN", "program": "our DFT code", "energy_above_hull_meV_per_atom": 52, "magnetic_order": "none"}, "run_times": {"this_property": ["Our DFT code, r²SCAN single point with Bader charges (8 atoms, 784 k-points): 23 s on 4 vCPUs (AMD EPYC)."]}}